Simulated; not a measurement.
{"formula": "AcCrPoO6", "space_group": "P-31c", "property": "relaxed structure and formation energy", "method": {"name": "r²SCAN", "program": "our DFT code", "known_error": "On oxides and halides in our tests, it missed measured formation enthalpies by 0.07 eV per atom and volumes by 1% on average."}, "notes": ["DFT took every step of the relaxation. No distortion of lower symmetry was looked for, except any that an order of spins or orbitals brings, so the crystal may be unstable against one.", "The values with spin–orbit coupling rest on a further run, with no atom moved and the spins started along c. All the others leave it out. In our tests on six compounds, our DFT code and VASP differed by 0.01 eV per atom on average in the coupling's effect on the formation energy.", "The hull is built from a list of measured and predicted phases of these elements, in the same method. Most of those were relaxed by a learned potential and then loosely by DFT, which in a few left the potential's cell as it was.", "In our tests the cohesive energies of 22 transition metals missed by 0.4 eV per atom on average, and a compound carries its elements' errors in proportion.", "Without spin–orbit coupling, which lowers free atoms of Tl, Pb, Bi and Po, the cohesive energy is too high.", "The density takes Po's mass number as 209.", "Our list of phases has no other structure of this formula, so none was compared.", "Nearly all the compounds of Po from which the hull is built are copies of like elements' compounds, so a missing competing phase is likelier than usual.", "Its gap is called direct or indirect in the zone of the magnetic cell, which is twice as large as the crystal's primitive cell and folds its bands.", "r²SCAN can choose the wrong magnetic order, or give one to a crystal that really has none."], "caution": "Some of these results are doubtful; see the notes after them.", "values": {"formation_energy_eV_per_atom": -2.133, "energy_above_hull_meV_per_atom": 143, "cohesive_energy_eV_per_atom": 5.05, "band_gap_eV": 0.78, "gap_is_direct": false, "least_direct_gap_eV": 0.82, "density_g_per_cm3": 7.31, "volume_Å3_per_atom": 14.73, "magnetic_order": "antiferromagnetic", "kind_of_order_is_decided_in_this_method": true, "net_moment_μB_per_formula_unit": 0.0, "formation_energy_with_spin_orbit_eV_per_atom": -2.052, "band_gap_with_spin_orbit_eV": 0.79, "dimensions_of_bonding": 3, "is_polar": false, "nearest_neighbours_Å": {"Cr–O": 1.96, "Po–O": 2.08, "Ac–O": 2.54}, "neighbours": {"Cr": "6 O at 1.96 Å [CrO₆ octahedron, angles 84 to 96°]", "Ac": "6 O at 2.54 Å [AcO₆ octahedron, angles 85 to 95°]", "Po": "6 O at 2.08 Å [PoO₆ octahedron, angles 78 to 96°]", "O": "1 Cr at 1.96 Å, 1 Po at 2.08 Å (Cr–O–Po 99°) and 1 Ac at 2.54 Å"}, "shortest_distances_of_other_pairs_Å": {"Cr–Po": 3.08}, "lowest_mixture_of_other_formulas": [{"formula": "AcCrO4", "space_group": "P2_1/c", "share_of_atoms": 0.667, "formation_energy_eV_per_atom": -2.87, "structure_is_by_analogy": true}, {"formula": "PoO2", "space_group": "Pbca", "share_of_atoms": 0.333, "formation_energy_eV_per_atom": -1.09, "structure_is_by_analogy": true}], "energy_above_that_mixture_meV_per_atom": 143}, "structure": {"cell": {"a": 5.327, "c": 10.792}, "sites": [["Cr", "2c", "1/3", "2/3", 0.25], ["Ac", "2b", 0, 0, 0], ["Po", "2d", "2/3", "1/3", 0.25], ["O", "12i", -0.0163, 0.3649, 0.6462]], "relaxed_in": "r²SCAN", "before_relaxation": {"source": "a guess, made by putting other elements into another crystal's structure, with its cell estimated from like compounds, by learned potentials and a fit to DFT's volumes", "space_group": "P-31c", "cell": {"a": 5.421, "c": 10.394}, "sites": [["Cr", "2c", "1/3", "2/3", 0.25], ["Ac", "2b", 0, 0, 0], ["Po", "2d", "2/3", "1/3", 0.25], ["O", "12i", 0.0091, 0.3814, 0.6487]]}}, "notes_on_the_results": {"notes": ["Through its 6 O, Cr shares edges with 3 Po, and corners with 6 Ac. Through its 6 O, Ac shares corners with 6 Cr and 6 Po. Through its 6 O, Po shares edges with 3 Cr, and corners with 6 Ac.", "The formation energy is relative to antiferromagnetic bcc Cr, fcc Ac, simple cubic Po and O₂ molecules.", "The PoO₂ in the mixture lies 73 meV per atom below a measured form, which is in space group Fm-3m (COD 1534201).", "The relaxed crystal is itself among the listed phases, one built by analogy with a form of LaCrTeO₆.", "Polonium and actinium have no stable isotopes, so this crystal is radioactive.", "A non-collinear magnetic order, of which none was calculated, is likely to be lower.", "Spin–orbit coupling changes the gap by at most a third, and on average narrows the direct gaps by under a third of the least one, so the bands are taken not to be inverted by it. Its band edges weren't searched for again with spin–orbit coupling, so its gap with that may be too wide.", "Without a U, the gap in r²SCAN of a compound with moments on an open d shell can be several times too narrow."]}, "run_times": {"relaxation_and_ground_state": ["Our DFT code, r²SCAN single point, 6 runs (18 atoms): from 20 s (75 k-points, light settings) to 61 s (75 k-points, spin-polarised, light settings) on 4 vCPUs (Intel Xeon), summing to 4.9 min.", "Our DFT code, r²SCAN single point, 10 runs (spin-polarised): from 22 s (36 atoms, 48 k-points, light settings) to 1.8 min (36 atoms, 72 k-points) on 16 vCPUs (Intel Xeon), summing to 8.3 min.", "Our DFT code, r²SCAN relaxation, 5 runs: from 13 s (18 atoms, 75 k-points, spin-polarised, 2 steps) to 7.1 min (36 atoms, 32 k-points, spin-polarised, 7 steps) on 16 vCPUs, summing to 9.8 min.", "Our DFT code, r²SCAN single point with band energies, 3 runs (36 atoms, spin-polarised): from 73 s (24 k-points, bands at 11 k-points) to 4.3 min (72 k-points, bands at 94 k-points) on 16 vCPUs (Intel Xeon), summing to 7.8 min.", "Our DFT code, r²SCAN+SOC single point with band energies (36 atoms, 24 k-points, bands at 11 k-points): 12 min on 16 vCPUs (Intel Xeon).", "Together these used 11 vCPU-hours."]}}